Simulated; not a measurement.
{"formula": "ScTaO4", "space_group": "P2_1/c", "property": "electronic permittivity and Born charges", "method": {"name": "HSE06 perturbation theory, with the ions held, on the structure from r²SCAN", "program": "dft", "known_error": "In our tests of HSE06 on 19 crystals without moments, the electronic permittivity was typically 2% from the measured one, and at worst 35% too low."}, "notes": ["The indices and the reflectance, at normal incidence, hold well below the gap and above the vibrations, and the polarisability is by Clausius and Mossotti's relation. A single permittivity is a mean over directions, and the single index and the reflectance follow from the mean electronic permittivity. The principal indices are listed lowest first, and the birefringence is their spread.", "Tensors have x along a and y in the plane of a and b, and a Born tensor is that of the atom at its site's listed position, with a row for each direction of the field. An element's sites are numbered in the structure's order.", "The structure's stability wasn't tested in HSE06.", "The values leave out spin–orbit coupling.", "The remaining notes are on the crystal's structure and ground state.", "In a wide-gap oxide of Ti, V, Nb, Ta, Mo or W, the gap in r²SCAN is typically 0 to 15% below the measured edge of absorption, by our tests."], "values": {"electronic_permittivity": 4.45, "refractive_index": 2.11, "principal_refractive_indices": [2.072, 2.073, 2.184], "birefringence": 0.112, "reflectance_below_the_gap": 0.127, "electronic_polarisability_Å3_per_formula_unit": 9.1, "electronic_permittivity_tensor": [[4.41, 0, 0.2], [0, 4.3, 0], [0.2, 0, 4.66]], "born_charges_e": [{"site": "Sc", "mean": 4.18, "tensor": [[4.4, 1.0, 0.66], [0.6, 3.87, -0.56], [0.56, 0.04, 4.28]]}, {"site": "Ta", "mean": 7.05, "tensor": [[6.62, -0.12, -0.07], [0.5, 6.89, 0.02], [0.04, -0.79, 7.65]]}, {"site": "O1", "mean": -2.74, "tensor": [[-3.21, 1.18, -0.67], [1.2, -2.43, -0.2], [-0.58, -0.22, -2.57]]}, {"site": "O2", "mean": -2.88, "tensor": [[-2.3, -1.04, 0.37], [-1.02, -2.95, 1.39], [0.28, 1.34, -3.39]]}]}, "structure": {"cell": {"a": 5.706, "b": 4.775, "c": 5.677, "beta": 112.93}, "sites": [["Sc", "2a", 0, 0, 0], ["Ta", "2d", 0.5, 0, 0.5], ["O", "4e", 0.1681, 0.1828, 0.3642], ["O", "4e", 0.3626, 0.707, 0.6682]], "relaxed_in": "r²SCAN", "starting_structure": "a calculated one from the Alexandria database"}, "ground_state": {"method": "r²SCAN", "program": "dft", "energy_above_hull_meV_per_atom": 27, "magnetic_order": "none"}, "notes_on_the_results": {"notes": ["The remaining notes are on the crystal's structure and ground state.", "The crystal lies 27 meV per atom above another structure of this formula, one from the Materials Project in space group P2/c."]}, "run_times": {"this_property": ["HSE06 single point (12 atoms, 3×3×3 k-mesh): 10 s on 16 vCPUs (AMD EPYC).", "HSE06 DFPT permittivity and Born charges with their ground state (12 atoms, 3×3×3 k-mesh, further k-points of its own for the field's response): 42 s on 16 vCPUs (AMD EPYC).", "Together these used 14 vCPU-minutes."]}}